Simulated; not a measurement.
{"formula": "IrO2", "space_group": "P4_2/mnm", "property": "orbital make-up of the electronic states", "method": {"name": "r²SCAN, with Löwdin's projections of the states", "program": "our DFT code", "known_error": "In our tests on 61 crystals, our DFT code and VASP agreed within 0.05 eV on a centre and 1 point on a share nine times in ten, but another choice of orbitals often changes a share by 10 to 60% of itself, and typically moves a centre by 0.1 eV, or by 0.3 for an early metal's d and 0.7 for a metal's p."}, "notes": ["Our DFT code projects the states on free atoms' orbitals, made orthogonal by Löwdin's method, and our own script averages over energy, so counts and shares are approximate.", "A shell's centre is the mean energy of the middle 80% of its filled states, over all its element's atoms, and its marks are the means around their 10% and 90% points. Its count includes its share of the bonds, so a formally empty shell has one too.", "What a shell has below the lowest energy that is counted, as in the 2s bands of N, O and F, is left out, so its count can be short.", "Energies are from the Fermi level, and states are counted down to −12 eV. A shell may have gaps between its marks, so its centre is a mean and needn't be a level. Weight in a distant band can pull a mark far out, and the centre too.", "Densities of states are of both spins, and are converged to about 5%, except beside narrow peaks and in dips. Those at the Fermi level are averaged over about 0.1 eV, so beside a steep edge they take in its tail.", "The rest of the states lies in shells that aren't named, such as most elements' outer s, or in no orbital, as between the atoms. Most metals' empty p shells aren't projected on, so their neighbours' counts and shares take in part of that weight.", "These states are calculated without spin–orbit coupling, which would split Ir 5d."], "structure": {"cell": {"a": 4.487, "c": 3.162}, "sites": [["Ir", "2a", 0, 0, 0], ["O", "4f", 0.3086, 0.3086, 0]], "relaxed_in": "r²SCAN", "starting_structure": "a calculated one from the Open Quantum Materials Database"}, "values": {"filled_shells": {"Ir 5d": {"electrons_per_atom": 6.7, "centre_eV": -3.81, "lower_mark_eV": -8.4, "upper_mark_eV": -0.9}, "O 2p": {"electrons_per_atom": 4.8, "centre_eV": -5.66, "lower_mark_eV": -8.5, "upper_mark_eV": -2.0}}, "states_at_the_fermi_level_per_eV_per_atom": 0.47, "mean_states_per_eV_per_atom_in_ranges_from_the_fermi_level": {"−1.5 to 0 eV": 0.47, "−0.3 to 0 eV": 0.46, "0 to 0.3 eV": 0.49, "0 to 1.5 eV": 0.23}, "shares_at_the_fermi_level_percent": {"Ir 5d": 56, "O 2p": 42, "the rest": 2}, "states_at_the_fermi_level_per_eV_per_atom_of_its_element": {"Ir 5d": 0.79, "O 2p": 0.29}}, "ground_state": {"method": "r²SCAN", "program": "our DFT code", "energy_above_hull_meV_per_atom": 0, "magnetic_order": "none"}, "notes_on_the_results": {"notes": ["Within 1.5 eV of the Fermi level the density of states, per eV and atom and averaged over about 0.1 eV, is highest (0.85) at the lower end of that range. Within 1.5 eV of the Fermi level it is lowest (0.014) at +1.30 eV.", "The remaining notes are on the crystal's structure and ground state.", "The crystal's relaxation began in space group Pnnm with 6 atoms in the primitive cell, and ended within 0.03 Å of the higher symmetry of space group P4_2/mnm."]}, "run_times": {"this_property": ["Our DFT code, r²SCAN single point with density of states (6 atoms, 704 k-points, 4,725-point k-mesh for the density of states): 19 s on 4 vCPUs (AMD EPYC)."]}}